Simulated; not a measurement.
{"formula": "KCuO2", "space_group": "Cmcm", "property": "surface energy and band edges", "of": {"face": "(0 1 0)", "termination": "K, with 2 O at 1.08 Å beneath it as cut"}, "method": {"name": "r²SCAN on a slab, with HSE06 for the band edges that are marked so", "program": "dft", "known_error": "In our tests on ten faces, ionisation energies were on average 0.4 eV off in HSE06 and 0.8 in r²SCAN, and up to 1.1 and 1.7 too low (MgO), and seven faces' affinities 0.3 and 0.4 eV off on average, and up to 0.9 and 1.2; the surface energy is untested."}, "notes": ["The cut breaks 16.8 K–O (2.66 Å) bonds per nm², for the two new faces together.", "The slab is bare and stoichiometric. A learned potential (PET-OMat) chose its cut and starting positions, from which r²SCAN relaxed it, with its middle held. A reconstruction may have been missed.", "The remaining notes are on the crystal's structure and ground state.", "In our tests on oxides and fluorides of Cu or Ag that is beyond divalent, the gap in r²SCAN was typically 45 to 65% narrower than HSE06's, which may itself be too wide."], "caution": "The crystal's structure or ground state is in some doubt; see the notes after the results.", "structure": {"cell": {"a": 4.419, "b": 11.592, "c": 5.393}, "sites": [["K", "4c", 0, 0.1981, 0.25], ["Cu", "4c", 0, 0.4977, 0.25], ["O", "8f", 0, 0.3949, -0.0044]], "relaxed_in": "r²SCAN", "starting_structure": "a measured one from the Crystallography Open Database", "slab": {"atoms": 32, "thickness_A": 23.2, "surface_cell": {"a": 4.42, "b": 5.39, "gamma": 90.0}}}, "values": {"surface_energy_J_per_m2": 0.38, "ionisation_energy_eV": 3.18, "electron_affinity_eV": 1.91, "ionisation_energy_hse06_eV": 4.4, "electron_affinity_hse06_eV": 1.43, "gap_at_face_eV": 1.27, "tensile_surface_stress_averaged_over_directions_N_per_m": 0.3, "outer_atoms_move_out_from_slab_middle_A": {"K": -0.18}}, "ground_state": {"method": "r²SCAN", "program": "dft", "energy_above_hull_meV_per_atom": 0, "magnetic_order": "none"}, "notes_on_the_results": {"notes": ["The remaining notes are on the crystal's structure and ground state.", "Learned potentials relaxed some other structures of this formula and put them higher, and DFT didn't calculate them, so one may still be lower."]}, "run_times": {"this_property": ["The learned potential PET-OMat, first guess at the structure, which DFT may not use (8 atoms): 8 s on 4 vCPUs (AMD EPYC).", "The learned potential PET-OMat, screening and relaxations of candidate slabs, 3 runs (at most 128 atoms): from 49 s (1 face) to 3.8 min (13 faces) on 16 vCPUs (AMD EPYC), summing to 5.6 min.", "r²SCAN relaxation in a fixed cell, 3 runs (cell with vacuum): from 24 s (24 atoms, 9 k-points, 4 steps) to 98 s (40 atoms, 6 k-points, 5 steps) on 4 vCPUs, summing to 2.5 min.", "r²SCAN single point, 6 runs: from 9 s (8 atoms, 100 k-points) to 58 s (40 atoms, 18 k-points, cell with vacuum) on 4 vCPUs, summing to 2.6 min.", "r²SCAN relaxation in a fixed cell (40 atoms, 9 k-points, cell with vacuum, 4 steps): 34 s on 4 vCPUs (AMD EPYC 9R45).", "r²SCAN relaxation in a fixed cell, 2 runs (cell with vacuum): 18 s (32 atoms, 12 k-points, 2 steps) and 88 s (64 atoms, 10 k-points, 4 steps) on 16 vCPUs (Intel Xeon).", "r²SCAN single point, 5 runs (cell with vacuum): from 21 s (24 atoms, 9 k-points) to 1.7 min (40 atoms, 16 k-points) on 4 vCPUs (Intel Xeon), summing to 4.4 min.", "r²SCAN single point (64 atoms, 18 k-points, cell with vacuum): 39 s on 16 vCPUs (Intel Xeon).", "r²SCAN single point with band energies, 3 runs (cell with vacuum): from 22 s (32 atoms, 20 k-points, bands at 33 k-points) to 76 s (64 atoms, 18 k-points, bands at 18 k-points) on 16 vCPUs, summing to 2.0 min.", "r²SCAN single point with band energies, 2 runs (8 atoms, bands at 1 k-point): 5 s (135 k-points) and 6 s (48 k-points) on 4 vCPUs.", "HSE06 single point with band energies (8 atoms, 135 k-points, bands at 5 k-points): 10 s on 16 vCPUs (AMD EPYC).", "HSE06 single point, 3 runs (cell with vacuum): from 17 s (24 atoms, 9 k-points) to 1.9 min (40 atoms, 6 k-points) on 16 vCPUs, summing to 2.5 min.", "Together these used 4.1 vCPU-hours.", "These runs were for 3 cuts of its faces together."]}}